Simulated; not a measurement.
{"formula": "TmPt3", "space_group": "Pm-3m", "property": "a structure, formation energy and energy above competing phases from up to four learned potentials", "method": {"name": "a look by learned potentials, starting from the crystal as relaxed in r²SCAN", "program": "UPET 0.3.1; MACE 0.3.16; ASE 3.30", "run_in": "the learned potential PET-OMat", "as_run": ["Learned potentials relaxed the crystal again, with its symmetry kept, so the structure and all values here come from their relaxations and not from DFT's. They give no moments and no gap. This is PET-OMat's structure."], "in_general": "Up to four learned potentials, and not DFT, relax the crystal, its elements and its likeliest competing phases: PET-MAD 1.6 and PET-OMATPES, which learned r²SCAN, and PET-OMat and MACE-MPA-0, which learned PBE. The first that suits it gives the values. None has dispersion or tells magnetic orders apart. For nine in ten dense, nonmagnetic crystals, volume was within 1% of r²SCAN's, and energy above competing phases within 25 meV per atom. ASE relaxes each structure, and our own scripts compare their energies. A gas is taken as a solid, with a fixed correction to r²SCAN's gas in the potentials that learned that functional.", "caveats": ["PET-OMat learned PBE, so this tool's usual accuracy against r²SCAN doesn't hold here. In our tests its volumes were typically 2% larger than r²SCAN's, and its formation energies up to 0.3 eV per atom higher, though most of that cancelled in the energy above competing phases.", "Our PAW files hold the 4f electrons of Tm in the core, as those of a trivalent ion, so its 4f moments and levels are left out unless a method treats that shell by name."]}, "notes": ["potential | learned from | space group | volume (Å³ per atom) | formation energy (eV per atom) | height above the lowest mixture (meV per atom)", "PET-MAD is left out, since it didn't learn Tm soundly. PET-OMATPES is left out, since it learned Tm with 4f in the valence, where our DFT holds it in the core.", "PET-OMat learned PBE, so this tool's usual accuracy against r²SCAN doesn't hold here. In our tests its volumes were typically 2% larger than r²SCAN's, and its formation energies up to 0.3 eV per atom higher, though most of that cancelled in the energy above competing phases.", "Fixed settings of the potentials' relaxations of a crystal and its competing phases, unless a run says otherwise: BFGS moves the atoms and the cell together, in steps of up to 0.15 Å, until the forces are under 0.003 eV/Å or ten energies in a row lie within 0.04 meV per atom. It stops after 300 steps, or fewer in a cell of over 20 atoms, and has then settled only if its energy moved by under 2 meV per atom in the last fifth of those steps."], "values": {"volume_in_a_learned_potential_at_its_own_relaxed_structure_in_Å³_per_atom": 17.09, "formation_energy_in_a_learned_potential_at_its_own_relaxed_structures_in_eV_per_atom": -1.075, "energy_above_competing_phases_in_a_learned_potential_at_its_own_relaxed_structures_in_meV_per_atom": -142}, "structure": {"cell": {"a": 4.056}, "sites": [["Tm", "1a", 0, 0, 0], ["Pt", "3c", 0, 0.5, 0.5]], "relaxed_in": "r²SCAN", "starting_structure": "a measured one from the Crystallography Open Database"}, "notes_on_the_results": {"notes": ["Learned potentials relaxed the crystal again, with its symmetry kept, so the structure and all values here come from their relaxations and not from DFT's. They give no moments and no gap. This is PET-OMat's structure.", "Relaxed TmPt₃: space group Pm-3m, 4 atoms in the primitive cell, 17.09 Å³ per atom, 18.33 g/cm³", "{\"group\": \"Pm-3m\", \"cell\": {\"a\": 4.088}, \"sites\": [[\"Tm\", \"1a\", 0, 0, 0], [\"Pt\", \"3c\", 0, 0.5, 0.5]]}", "Neighbours: Tm has 12 Pt at 2.89 Å [cuboctahedron]. Pt has 4 Tm at 2.89 Å and 8 Pt at 2.89 Å [cuboctahedron].", "PET-OMat | PBE | Pm-3m | 17.09 | −1.075 | −142", "MACE-MPA-0 | PBE | Pm-3m | 17.29 | −1.082 | −155", "Each potential's energies are on its own scale. It relaxed the elements too, and the listed phases that were likeliest to compete: 3 compounds of other formulas. In PET-OMat the energy above these competing phases is −142 meV per atom, which is the height above the mixture.", "In PET-OMat, the lowest mixture is 71% TmPt₄ (from Alexandria, space group Imma) and 29% Tm₃Pt₅ (from Alexandria, space group Cmcm), by atoms. In MACE-MPA-0, it is 62% TmPt₄ (from Alexandria, space group Imma) and 38% TmPt₂ (from the Materials Project, space group Fd-3m), by atoms.", "Relaxing the crystal took 3 steps in PET-OMat and 3 steps in MACE-MPA-0."]}, "run_times": {"this_calculation": ["The learned potentials MACE-MPA-0 and PET-OMat, relaxation in each, 7 runs: from 9 s (2 atoms) to 18 s (10 atoms) on 4 vCPUs, summing to 85 s.", "The learned potentials MACE-MPA-0, PET-MAD, PET-OMat and PET-OMATPES, relaxation in each (1 atom): 28 s on 4 vCPUs (AMD EPYC).", "Together these used 7.5 vCPU-minutes."]}}